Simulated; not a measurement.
{"formula": "CrZn6", "space_group": "Fm-3m", "property": "electric field gradients and quadrupole couplings", "method": {"name": "r²SCAN", "program": "dft", "known_error": "In our tests on 74 crystals, none a known magnet or with a U, 83 quadrupole couplings lay typically 10% from the measured ones, but small ones can be far off, and in four salts with nearly degenerate d orbitals Fe's Mössbauer splittings were mostly 1.6 to 3 times too large."}, "notes": ["The gradients are for atoms at rest. Vzz is the tensor's principal value of largest size. A coupling is the size of eQVzz/h, for the isotope's tabulated quadrupole moment Q (Stone, IAEA, INDC(NDS)-0833, 2021).", "The remaining notes are on the crystal's structure and ground state.", "r²SCAN puts the magnetic metals Cr, Fe and Co too low in energy beside many of their compounds, so one that has been made can seem unstable, most of all where that element is among its competing phases.", "r²SCAN can give a metal moments that are too large, or that the real one lacks, and can choose the wrong order."], "caution": "Some of these results are doubtful; see the notes after them.", "values": {"sites": {"Cr": {"Vzz_1e21_V_per_m2": -0.38, "asymmetry": 0.0, "isotope": "53Cr", "quadrupole_coupling_size_MHz": 1.37, "highest_NQR_line_MHz": 0.684}, "Zn": {"Vzz_1e21_V_per_m2": -7.5, "asymmetry": 0.48, "Vzz_axis": "along ⟨110⟩ (towards a neighbouring Cr)", "isotope": "67Zn", "quadrupole_coupling_size_MHz": 22.1, "highest_NQR_line_MHz": 6.37}}}, "structure": {"cell": {"a": 7.535}, "sites": [["Cr", "4a", 0, 0, 0], ["Zn", "24d", 0, 0.25, 0.25]], "relaxed_in": "r²SCAN", "starting_structure": "a guess, made by putting other elements into another crystal's structure, and relaxing or resizing it with learned potentials"}, "ground_state": {"method": "r²SCAN", "program": "dft", "energy_above_hull_meV_per_atom": 62, "magnetic_order": "antiferromagnetic"}, "notes_on_the_results": {"notes": ["At Cr, a coarser mesh of k-points may change the gradient by up to a quarter, or by 0.04 × 10²¹ V/m² where it is small.", "The gradients are those of the magnetic state, whose order, uneven filling of the orbitals or slight distortion can give a site a gradient or an asymmetry that the structure's symmetry forbids. Where it makes a site's atoms differ, the largest is given. Vzz runs from −7.50 to −6.73 at Zn. An NQR line leaves out the hyperfine field of that order, which would split it.", "The remaining notes are on the crystal's structure and ground state.", "In its magnetic order, a distortion strains the crystal by up to 0.3%, which is averaged out in the structure that is given."]}, "run_times": {"this_property": ["r²SCAN single point with electric field gradients, 2 runs (14 atoms, spin-polarised): 17 s (400 k-points) and 22 s (864 k-points) on 16 vCPUs (AMD EPYC)."]}}